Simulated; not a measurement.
{"formula": "CaO2", "space_group": "C2/c", "property": "band gap under pressure", "method": {"name": "r²SCAN, from cells of slightly less and more volume with the shape and atoms relaxed, at 0 K", "program": "dft", "known_error": "In our tests of r²SCAN on nine mostly stiff crystals without moments, the gap's dE/d ln V was on average 1.0 eV from the measured one and its dE/dP 7 meV per GPa, though a soft crystal's error per GPa can be many times that."}, "notes": ["The remaining notes are on the crystal's structure and ground state.", "The gap in r²SCAN is typically 20 to 30% too narrow, by our tests."], "values": {"gap_slope_with_pressure_meV_per_GPa": 25.0, "gap_slope_with_log_volume_eV": -2.47, "least_direct_gap_slope_with_log_volume_eV": -3.61, "hydrostatic_bulk_modulus_GPa": 98.7}, "structure": {"cell": {"a": 6.768, "b": 3.636, "c": 6.995, "beta": 118.15}, "sites": [["Ca", "4e", 0, 0.1422, 0.25], ["O", "8f", 0.2434, 0.1434, 0.0879]], "relaxed_in": "r²SCAN", "starting_structure": "a calculated one from the Open Quantum Materials Database"}, "ground_state": {"method": "r²SCAN", "program": "dft", "energy_above_hull_meV_per_atom": 0, "band_gap_eV": 3.61, "magnetic_order": "none"}, "notes_on_the_results": {"notes": ["With 2% less and more volume (steps of 0.02 in ln V), and the shape and atoms relaxed, the pressure changes by +2.05 and −1.89 GPa, which is a bulk modulus of 98.7 GPa. Each 1% of volume changes a by 0.23%, b by 0.40% and c by 0.31%, and the angles too.", "The r²SCAN gap changes by +51 meV when squeezed and by −48 meV when stretched, so dE/d ln V is −2.47 eV and dE/dP is 25.0 meV per GPa.", "The least direct gap changes by +74 meV when squeezed and by −70 meV when stretched, so its dE/d ln V is −3.61 eV and its dE/dP is 36.6 meV per GPa."]}, "run_times": {"this_property": ["r²SCAN relaxation in a fixed cell, 9 runs (6 atoms, 480 k-points): from 6 s (3 steps) to 10 s (4 steps) on 16 vCPUs (AMD EPYC), summing to 74 s.", "r²SCAN single point with band energies, 3 runs (6 atoms): from 6 s (128 k-points, bands at 81 k-points) to 7 s (120 k-points, bands at 99 k-points) on 4 vCPUs (AMD EPYC), summing to 20 s.", "Together these used 21 vCPU-minutes."]}}